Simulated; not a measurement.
{"formula": "Ca2Ag6Ga3", "space_group": "P-62m", "property": "relaxed structure and formation energy", "method": {"name": "r²SCAN", "program": "dft", "known_error": "On alloys and other crystals with few anions or none in our tests, it missed measured formation enthalpies by 0.05 eV per atom and volumes by 1.5% on average. Its competing phases and elements may have used any of our builds. Put on one zero, their energies agreed within 0.13 meV per atom in nine of ten, but about one magnetic run in fifty ended in another state."}, "notes": ["A learned potential took the relaxation's first steps, and DFT finished it. No distortion of lower symmetry was looked for, except any that an order of spins or orbitals brings, so the crystal may be unstable against one.", "The hull is built from a list of measured and predicted phases of these elements, in the same method. Most of those were relaxed by a learned potential and then loosely by DFT, which in a few left the potential's cell as it was.", "In our tests the cohesive energies of 22 transition metals missed by 0.4 eV per atom on average, and a compound carries its elements' errors in proportion.", "The states at the Fermi level are averaged over about 0.1 eV.", "A label such as Ag1 counts that element's sites, in the structure's order.", "The formation energy is relative to fcc Ca, fcc Ag and α-Ga.", "Our list of phases has no other structure of this formula, so none was compared."], "values": {"formation_energy_eV_per_atom": -0.214, "energy_above_hull_meV_per_atom": 77, "cohesive_energy_eV_per_atom": 2.93, "band_gap_eV": 0.0, "states_at_fermi_level_per_eV_per_atom": 0.4, "unenhanced_sommerfeld_coefficient_mJ_per_K2_per_mol_of_atoms": 0.95, "density_g_per_cm3": 6.85, "volume_Å3_per_atom": 20.63, "magnetic_order": "none", "dimensions_of_bonding": 3, "is_polar": false, "nearest_neighbours_Å": {"Ag–Ga": 2.56, "Ca–Ag": 3.11}, "neighbours": {"Ca": "9 Ag (3 at 3.11 and 6 at 3.60 Å) and 6 Ga at 3.25 Å", "Ag1": "2 Ga at 2.64 Å, 6 Ag (2 at 2.81 and 4 at 2.93 Å) and 2 Ca at 3.11 Å", "Ag2": "3 Ga (1 at 2.56 and 2 at 2.66 Å), 4 Ag at 2.93 Å and 4 Ca at 3.60 Å [2 more Ag at 3.59 Å]", "Ga": "5 Ag (1 at 2.56, 2 at 2.64 and 2 at 2.66 Å) and 4 Ca at 3.25 Å"}, "lowest_mixture_of_other_formulas": [{"formula": "CaGa2", "space_group": "P6_3/mmc", "share_of_atoms": 0.409, "formation_energy_eV_per_atom": -0.601, "structure_is_from": "the Materials Project"}, {"formula": "Ag", "share_of_atoms": 0.386}, {"formula": "Ca2Ag7", "space_group": "Cmcm", "share_of_atoms": 0.204, "formation_energy_eV_per_atom": -0.218, "structure_is_from": "the Materials Project"}], "energy_above_that_mixture_meV_per_atom": 77}, "structure": {"cell": {"a": 7.641, "c": 4.489}, "sites": [["Ca", "2c", "1/3", "2/3", 0], ["Ag", "3f", 0.2122, 0, 0], ["Ag", "3g", 0.7285, 0, 0.5], ["Ga", "3g", 0.3929, 0, 0.5]], "relaxed_in": "r²SCAN", "before_relaxation": {"source": "a calculated one from the Alexandria database", "space_group": "P-62m", "cell": {"a": 7.909, "c": 4.332}, "sites": [["Ca", "2c", "1/3", "2/3", 0], ["Ag", "3f", 0.2072, 0, 0], ["Ag", "3g", 0.7167, 0, 0.5], ["Ga", "3g", 0.3906, 0, 0.5]]}}, "notes_on_the_results": {"notes": ["No lower state came from starting with parallel spins."]}, "run_times": {"relaxation_and_ground_state": ["The learned potential PET-MAD, first guess at the structure, which DFT may not use (11 atoms): 9 s on 4 vCPUs (Intel Xeon).", "r²SCAN single point, 5 runs (11 atoms): from 23 s (200 k-points, light settings) to 47 s (200 k-points, spin-polarised, light settings) on 4 vCPUs (Intel Xeon), summing to 3.1 min.", "r²SCAN relaxation (11 atoms, 225 k-points, 6 steps): 10 s on 16 vCPUs (AMD EPYC).", "r²SCAN single point with band energies (11 atoms, 225 k-points, bands at 116 k-points): 26 s on 16 vCPUs (Intel Xeon).", "Together these used 23 vCPU-minutes."]}}